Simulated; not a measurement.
{"formula": "Sm10S19", "space_group": "P4_2/n", "property": "relaxed structure and formation energy", "method": {"name": "r²SCAN", "program": "our DFT code", "known_error": "On compounds of trivalent lanthanides with 4f in the core in our tests, it missed measured volumes by 1.5% and five formation enthalpies by 0.1 eV per atom on average. Its competing phases and elements may have used any of our builds. Put on one zero, their energies agreed within 0.13 meV per atom in nine of ten, but about one magnetic run in fifty ended in another state."}, "notes": ["A learned potential took the relaxation's first steps, and DFT finished it. No distortion of lower symmetry was looked for, except any that an order of spins or orbitals brings, so the crystal may be unstable against one.", "The hull is built from a list of measured and predicted phases of these elements, in the same method. Most of those were relaxed by a learned potential and then loosely by DFT, which in a few left the potential's cell as it was.", "A label such as Sm1 counts that element's sites, in the structure's order.", "The formation energy is relative to rhombohedral Sm and orthorhombic S₈.", "Our list of phases has no other structure of this formula, so none was compared.", "Sm is calculated as trivalent, with its 4f electrons held in the core, so their moment and levels are left out. Its PAW file is pslibrary's, regenerated with an added f projector that was set by agreement with VASP.", "Holding 4f in the core leaves false steps in formation energy from one lanthanide to the next. The energy above the hull mostly cancels these steps. A frozen 4f shell overstates the lanthanides' contraction. In our r²SCAN tests against measured cells, insulators' volumes were typically 2% too large with Pr or Nd and 1 to 2% too small with Dy to Tm, against 0.5% too large with Y, La or Lu. Sm's empty 4f level may really lie below the conduction band, and narrow the gap."], "structure": {"origin_choice": 2, "cell": {"a": 8.839, "c": 16.031}, "sites": [["Sm", "4e", 0.75, 0.25, 0.1147], ["Sm", "8g", 0.0409, 0.1517, 0.3778], ["Sm", "8g", 0.0551, 0.1454, 0.8968], ["S", "2a", 0.25, 0.25, 0.25], ["S", "4e", 0.75, 0.25, 0.4346], ["S", "8g", 0.0297, 0.6962, 0.2507], ["S", "8g", 0.0488, 0.1518, 0.0731], ["S", "8g", 0.0534, 0.1485, 0.5619], ["S", "8g", 0.0755, 0.6131, 0.75]], "relaxed_in": "r²SCAN", "before_relaxation": {"source": "a measured one from the Crystallography Open Database", "space_group": "P4_2/n", "origin_choice": 2, "cell": {"a": 8.818, "c": 15.928}, "sites": [["Sm", "4e", 0.75, 0.25, 0.114], ["Sm", "8g", 0.0411, 0.1515, 0.3774], ["Sm", "8g", 0.0551, 0.1458, 0.8974], ["S", "2a", 0.25, 0.25, 0.25], ["S", "4e", 0.75, 0.25, 0.434], ["S", "8g", 0.0283, 0.6966, 0.2505], ["S", "8g", 0.0485, 0.1518, 0.074], ["S", "8g", 0.0535, 0.1483, 0.562], ["S", "8g", 0.0761, 0.6154, 0.7501]]}}, "values": {"formation_energy_eV_per_atom": -2.101, "energy_above_hull_meV_per_atom": 0, "band_gap_eV": 0.74, "gap_is_direct": true, "least_direct_gap_eV": 0.74, "density_g_per_cm3": 5.6, "volume_Å3_per_atom": 21.59, "magnetic_order_without_4f_moments": "none", "dimensions_of_bonding": 3, "is_polar": false, "nearest_neighbours_Å": {"S–S": 2.15, "Sm–S": 2.82}, "neighbours": {"Sm1": "9 S at 2.86 to 2.95 Å", "Sm2": "9 S at 2.86 to 3.13 Å", "Sm3": "8 S at 2.82 to 3.07 Å", "S1": "4 Sm at 2.89 Å", "S2, S4 and S5": "5 Sm at 2.82 to 2.97 Å", "S3 and S6": "1 S at 2.15 Å and 4 Sm at 2.85 to 3.13 Å"}, "shortest_distances_of_other_pairs_Å": {"Sm–Sm": 3.9}, "lowest_mixture_of_other_formulas": [{"formula": "SmS2", "space_group": "P2_1/c", "share_of_atoms": 0.828, "formation_energy_eV_per_atom": -2.029, "structure_is_from": "the Materials Project"}, {"formula": "Sm2S3", "space_group": "Pnma", "share_of_atoms": 0.172, "formation_energy_eV_per_atom": -2.403, "structure_is_from": "the Materials Project"}], "energy_above_that_mixture_meV_per_atom": -8}, "measured": ["Measured at an unlisted temperature: a = 8.818 Å and c = 15.928 Å (Zeitschrift für Kristallographie 215, 346, 2000; COD 8103635). The relaxed volume is 1.1% larger. In the measured cell, the relaxed fractional coordinates put every atom within 0.03 Å of its measured place.", "Measured: volume 21.35 Å³/atom (diffraction)."], "notes_on_the_results": {"notes": ["Through their 9 S, Sm1 and Sm2 each share faces with 4 Sm, edges with 8 Sm, and corners with 4 Sm. Through its 8 S, Sm3 shares faces with 3 Sm, edges with 7 Sm, and corners with 6 Sm.", "The relaxed crystal is itself among the listed phases, one from the Materials Project, and the Materials Project or the COD lists a sample in its space group.", "No moments survive from a start with parallel spins.", "The band gap is direct, at Γ.", "At its size, the gap in r²SCAN is typically 20 to 40% too narrow, by our tests, and can be under half the real one."]}, "run_times": {"relaxation_and_ground_state": ["The learned potential PET-OMat, first guess at the structure, which DFT may not use (58 atoms): 8 s on 4 vCPUs (AMD EPYC).", "Our DFT code, r²SCAN single point, 3 runs (58 atoms): from 36 s (8 k-points, spin-polarised) to 40 s (36 k-points) on 16 vCPUs (Intel Xeon), summing to 1.9 min.", "Our DFT code, r²SCAN relaxation (58 atoms, 18 k-points, 6 steps): 49 s on 16 vCPUs (Intel Xeon).", "Our DFT code, r²SCAN single point with band energies, 2 runs (58 atoms, 18 k-points): 36 s (bands at 3 k-points) and 89 s (bands at 34 k-points) on 16 vCPUs (Intel Xeon).", "Together these used 77 vCPU-minutes."]}}